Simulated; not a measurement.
{"material": "C49-TiSi₂ on ZnTe(001)", "family": "semiconductors under one contact", "design": {"semiconductor": "ZnTe", "face": "(001)", "contact": "C49-TiSi2"}, "name": "C49-TiSi₂ on ZnTe(001)", "semiconductor": "ZnTe", "semiconductor_face": "(001)", "contact": "C49-TiSi2", "contact_structure": "C49", "contact_space_group": "Cmcm", "spin": "none, so any magnetic order is left out", "terminating_element": null, "segregated_element": null, "method": "Periodic cells of alternating semiconductor and contact, each with two interfaces and its own orientation of the contact, which takes the strain. The learned potential PET-MAD chose each cell's endings and arrangement. Our DFT code then relaxed all but the semiconductor's middle in r²SCAN (PAW, 480 eV). A barrier joins r²SCAN's Fermi level to the bulk's HSE06 band edges through the electrostatic potential in that middle, with spin–orbit coupling in the valence edge. It and the interface energy are means of the cell's two interfaces. The interface energy is against the bulk semiconductor and the strained contact, whose strain energy is the learned potential's, at the chemical potentials given, which are in the middle of any range that is left free, and against the pure element for any added atoms. That with no reservoir has each cell at the potentials that favour it least, of those that the two crystals allow. A relaxation has settled once its forces are under 0.12 eV/Å and the next step promises under 0.03 eV, or once they are under 0.35 eV/Å and two steps have gained under 0.03 eV.", "check_against_measurements": {"summary": "The calculated electron barriers were compared with 84 published values, for cleanly laid metals and a few silicides on 16 semiconductors, and their difference between two semiconductors under one contact was 0.42 eV off (root mean square), or 0.38 eV without two partly finished cases. Diamond, SiC, GaN and ZnO were then set aside, as their barriers had been 0.6 to 1.2 eV off in separate checks of changing the contact, and on the other eleven it was 0.30 eV off, against 0.58 eV for predicting none, with barriers that were 0.16 eV too low on average, and nearly 0.4 eV on ZnS, ZnTe and CdTe. The difference between two contacts on one III–V crystal was worse than predicting none, and so was that between two nitrides or other such compounds on Si or Ge. On Ge, counting a later comparison, six of the seven contacts that were calculated under 0.35 eV measure 0.49 to 0.60. The ordered alloys, InAs, GaSb, AlSb, AlP, BP, BAs, BeTe, CdSe, the polar faces of CdS, compound contacts on any of these but Si and Ge, hole barriers, interface energies and the effect of changing the face are unchecked.", "properties": {"electron barrier": {"bar": "missed, with an error in a change of 0.42 eV, against a bar of 0.40 and 1.50 for predicting no change, once two partly finished cases are counted", "least_change_taken_as_resolved": "0.45 eV"}}, "failed": {"a barrier's change between two contacts on one III–V crystal": "an error in a change of 0.22 eV, against a bar of 0.40 and 0.17 for predicting no change", "a barrier's change between two nitrides or other such compounds on Si or Ge": "an error in a change of 0.36 eV, against a bar of 0.40 and 0.26 for predicting no change"}}, "notes": ["every interface is clean and at 0 K; the search lets the outer 3 to 4 Å of each crystal mix, which for a reactive metal can take up most or all of the contact, as that may be only 11 Å thick", "the search is short and can miss the lowest arrangement, and the barriers have no image lowering or band bending", "the k-mesh is shifted to leave out the zone's centre, so states at a band's very edge aren't sampled; a negative barrier means that the Fermi level lies in the band, and its size is rough", "VASP supplied the band edges' small steps from the k-mesh to the true extrema, and the spin–orbit shift"], "caution": "Some of these results are doubtful; see the notes after them.", "electron_barrier_eV": 1.08, "hole_barrier_eV": 0.88, "hse06_band_gap_eV": 1.96, "interface_energy_J_per_m2": 0.88, "interface_energy_with_no_reservoir_J_per_m2": 1.78, "values_are": "means over the cells", "cells_without_a_result": 0, "barrier_standard_error_eV": 0.2, "barrier_standard_error_is": "from the difference between a cell's two interfaces", "chemical_potentials_against_the_elements_eV": {"Zn": -0.57, "Te": -0.57, "Ti": -0.83, "Si": -0.41}, "cells": [{"contact_face": "(010)", "contact_strains_percent": [-3.1, -4.1], "area_angstrom2": 93.5, "formula": "Si63Te47Ti40Zn40", "electron_barrier_eV": 0.93, "hole_barrier_eV": 1.02, "interface_energy_J_per_m2": 0.82, "rough_electron_barriers_at_the_semiconductors_upper_and_lower_faces_from_the_field_in_its_middle_eV": [0.86, 1.01], "k_mesh": [4, 4, 1], "largest_force_eV_per_angstrom": 0.084, "relaxation_settled": true, "thickest_mixed_layer_angstrom": 0.0, "contact_atoms": 103, "contact_atoms_over_3.6_angstrom_from_the_semiconductors": 80, "structure_from_the_learned_potential": {"lattice_angstrom": [[4.324, 8.647, 0.0], [-8.647, 4.324, 0.0], [2.237, -4.847, 42.355]], "species": ["Si", "Si", "Si", "Si", "Si", "Si", "Si", "Si", "Si", "Si", "Si", "Si", "Si", "Si", "Si", "Si", "Ti", "Ti", "Ti", "Ti", "Ti", "Ti", "Ti", "Ti", "Te", "Te", "Te", "Te", "Te", "Te", "Zn", "Zn", "Zn", "Zn", "Zn", "Te", "Te", "Te", "Te", "Te", "Zn", "Zn", "Zn", "Zn", "Zn", "Te", "Te", "Te", "Te", "Te", "Zn", "Zn", "Zn", "Zn", "Zn", "Te", "Te", "Te", "Te", "Te", "Zn", "Zn", "Zn", "Zn", "Zn", "Te", "Te", "Te", "Te", "Te", "Zn", "Zn", "Zn", "Zn", "Zn", "Te", "Te", "Te", "Te", "Te", "Zn", "Zn", "Zn", "Zn", "Zn", "Te", "Te", "Te", "Te", "Te", "Zn", "Zn", "Zn", "Zn", "Zn", "Te", "Te", "Te", "Te", "Te", "Zn", "Zn", "Zn", "Zn", "Zn", "Te", "Te", "Te", "Te", "Te", "Te", "Ti", "Ti", "Ti", "Ti", "Ti", "Ti", "Ti", "Ti", "Si", "Si", "Si", "Si", "Si", "Si", "Si", "Si", "Si", "Si", "Si", "Si", "Si", "Si", "Si", "Ti", "Ti", "Ti", "Ti", "Ti", "Ti", "Ti", "Ti", "Si", "Si", "Si", "Si", "Si", "Si", "Si", "Si", "Si", "Si", "Si", "Si", "Si", "Si", "Si", "Si", "Ti", "Ti", "Ti", "Ti", "Ti", "Ti", "Ti", "Ti", "Si", "Si", "Si", "Si", "Si", "Si", "Si", "Si", "Si", "Si", "Si", "Si", "Si", "Si", "Si", "Si", "Ti", "Ti", "Ti", "Ti", "Ti", "Ti", "Ti", "Ti"], "cartesian_positions_angstrom": [[-4.414, 4.652, -16.781], [1.006, 4.631, -16.738], [-2.254, 8.975, -16.741], [-0.093, 2.475, -16.737], [-6.586, 5.702, -16.743], [-5.489, 7.853, -16.742], [-4.43, 10.023, -16.732], [-3.313, 6.804, -16.737], [-2.244, 3.586, -16.731], [-0.086, 7.911, -16.725], [-3.357, 12.193, -16.727], [3.128, 8.968, -16.722], [-1.191, 11.145, -16.729], [-1.152, 5.739, -16.713], [0.976, 10.081, -16.712], [2.065, 6.799, -16.692], [-4.925, 6.209, -14.815], [-3.916, 3.13, -14.806], [-0.58, 4.112, -14.792], [-8.217, 5.157, -14.791], [-2.829, 10.551, -14.781], [-1.69, 7.402, -14.776], [-6.026, 9.44, -14.737], [1.497, 8.448, -14.726], [-1.749, 2.059, -13.438], [-7.076, 7.16, -13.339], [-3.816, 8.207, -13.255], [-4.864, 11.65, -13.258], [0.319, 6.238, -13.236], [-0.709, 9.803, -13.217], [-5.759, 4.29, -13.072], [-3.044, 5.1, -13.07], [2.148, 6.438, -11.2], [-2.055, 2.141, -10.846], [-1.891, 10.524, -10.795], [-6.434, 4.334, -10.2], [-2.204, 4.556, -10.164], [-6.417, 8.528, -9.965], [-2.183, 8.267, -9.794], [2.082, 8.556, -9.694], [0.044, 4.384, -8.534], [-4.31, 4.373, -8.521], [-8.533, 4.315, -8.421], [-4.351, 8.662, -8.352], [-0.159, 8.645, -8.203], [-0.002, 10.892, -6.891], [-4.343, 6.458, -6.877], [-4.3, 10.832, -6.868], [0.004, 2.196, -6.959], [-0.004, 6.423, -6.835], [2.162, 6.486, -5.35], [-2.162, 2.162, -5.35], [-2.162, 6.486, -5.35], [-2.162, 10.809, -5.35], [-6.486, 6.486, -5.35], [2.162, 8.647, -3.822], [-2.162, 4.324, -3.822], [-2.162, 8.647, -3.822], [-6.486, 4.324, -3.822], [-6.486, 8.647, -3.822], [-4.324, 8.647, -2.293], [0.0, 0.0, -2.293], [0.0, 4.324, -2.293], [0.0, 8.647, -2.293], [-4.324, 4.324, -2.293], [-4.324, 10.809, -0.764], [0.0, 2.162, -0.764], [0.0, 6.486, -0.764], [0.0, 10.809, -0.764], [-4.324, 6.486, -0.764], [-2.162, 6.486, 0.764], [-2.162, 10.809, 0.764], [-6.486, 6.486, 0.764], [2.162, 6.486, 0.764], [-2.162, 2.162, 0.764], [-2.162, 8.647, 2.293], [-6.486, 4.324, 2.293], [-6.486, 8.647, 2.293], [2.162, 8.647, 2.293], [-2.162, 4.324, 2.293], [0.0, 4.324, 3.822], [0.0, 8.647, 3.822], [-4.324, 4.324, 3.822], [-4.324, 8.647, 3.822], [-8.647, 4.324, 3.822], [0.0, 6.486, 5.35], [0.0, 10.809, 5.35], [-4.324, 6.486, 5.35], [-4.324, 10.809, 5.35], [0.0, 2.162, 5.35], [-6.455, 6.5, 6.867], [2.171, 6.376, 6.871], [-2.179, 2.259, 6.874], [-2.191, 6.467, 6.87], [-2.158, 10.823, 6.846], [2.154, 8.639, 8.23], [-2.094, 8.654, 8.352], [-6.564, 4.333, 8.402], [-6.394, 8.569, 8.517], [-2.297, 4.381, 8.541], [0.113, 8.412, 9.833], [-0.15, 0.199, 9.855], [-0.024, 4.282, 9.947], [-4.145, 8.921, 10.004], [-4.565, 3.947, 10.048], [0.706, 6.343, 11.403], [-0.744, 2.218, 11.433], [-4.19, 11.185, 11.488], [-0.199, 10.34, 11.55], [-2.91, 7.296, 11.849], [-5.96, 5.598, 12.295], [2.656, 6.764, 13.67], [-2.701, 1.537, 13.7], [-1.661, 9.034, 13.812], [-0.583, 5.843, 13.804], [-2.746, 12.172, 13.82], [0.573, 2.39, 13.837], [-4.875, 7.756, 13.845], [-3.802, 4.77, 13.847], [0.556, 7.987, 14.212], [-1.6, 3.656, 14.256], [1.588, 4.592, 14.259], [-3.869, 9.993, 14.306], [3.736, 8.939, 14.34], [-4.868, 2.579, 14.462], [-2.716, 6.839, 14.613], [-6.455, 7.214, 15.819], [-5.477, 4.318, 15.822], [1.06, 6.289, 15.872], [-1.128, 1.976, 15.921], [-4.37, 11.638, 15.962], [-0.002, 9.524, 15.97], [-3.274, 8.504, 16.085], [-2.143, 5.16, 16.084], [2.137, 8.438, 16.671], [0.029, 4.102, 16.673], [-5.47, 9.492, 16.678], [-2.153, 10.656, 16.682], [-3.295, 3.05, 16.686], [-7.642, 5.179, 16.695], [-1.084, 7.376, 16.702], [-4.303, 6.303, 16.743], [-0.549, 5.736, 18.667], [0.518, 2.487, 18.67], [-4.879, 7.905, 18.686], [-3.797, 4.67, 18.685], [-2.731, 1.424, 18.666], [2.674, 6.811, 18.664], [-7.054, 3.589, 18.671], [-1.637, 9.004, 18.669], [0.522, 7.904, 18.686], [1.602, 4.644, 18.679], [-3.807, 10.071, 18.674], [-2.705, 6.832, 18.711], [-1.636, 3.576, 18.675], [-0.579, 0.33, 18.683], [-5.966, 5.743, 18.686], [-4.887, 2.518, 18.687], [1.06, 6.28, 20.686], [-6.505, 7.36, 20.692], [-3.261, 8.455, 20.685], [-2.173, 5.196, 20.683], [-1.103, 1.956, 20.683], [-4.348, 11.684, 20.681], [-5.425, 4.123, 20.693], [-0.021, 9.525, 20.684], [-1.104, 7.363, 21.336], [-0.017, 4.117, 21.336], [-5.428, 9.527, 21.343], [-4.339, 6.286, 21.331], [-3.263, 3.037, 21.336], [2.14, 8.442, 21.329], [-7.588, 5.2, 21.334], [-2.183, 10.61, 21.34], [-0.566, 5.738, 22.959], [0.534, 2.503, 22.962], [-4.883, 7.905, 22.964], [-3.802, 4.658, 22.957], [-2.718, 1.411, 22.958], [2.683, 6.831, 22.965], [-7.038, 3.583, 22.965], [-1.651, 8.98, 22.963], [-2.735, 6.816, 23.599], [-1.64, 3.575, 23.581], [1.608, 4.669, 23.59], [-5.95, 5.746, 23.599], [-4.881, 2.492, 23.582], [0.508, 7.898, 23.578], [-0.542, 0.345, 23.582], [-3.806, 10.068, 23.593]]}, "structure_relaxed_in_r2scan": {"lattice_angstrom": [[4.324, 8.647, 0.0], [-8.647, 4.324, 0.0], [2.232, -4.81, 42.423]], "species": ["Si", "Si", "Si", "Si", "Si", "Si", "Si", "Si", "Si", "Si", "Si", "Si", "Si", "Si", "Si", "Si", "Ti", "Ti", "Ti", "Ti", "Ti", "Ti", "Ti", "Ti", "Te", "Te", "Te", "Te", "Te", "Te", "Zn", "Zn", "Zn", "Zn", "Zn", "Te", "Te", "Te", "Te", "Te", "Zn", "Zn", "Zn", "Zn", "Zn", "Te", "Te", "Te", "Te", "Te", "Zn", "Zn", "Zn", "Zn", "Zn", "Te", "Te", "Te", "Te", "Te", "Zn", "Zn", "Zn", "Zn", "Zn", "Te", "Te", "Te", "Te", "Te", "Zn", "Zn", "Zn", "Zn", "Zn", "Te", "Te", "Te", "Te", "Te", "Zn", "Zn", "Zn", "Zn", "Zn", "Te", "Te", "Te", "Te", "Te", "Zn", "Zn", "Zn", "Zn", "Zn", "Te", "Te", "Te", "Te", "Te", "Zn", "Zn", "Zn", "Zn", "Zn", "Te", "Te", "Te", "Te", "Te", "Te", "Ti", "Ti", "Ti", "Ti", "Ti", "Ti", "Ti", "Ti", "Si", "Si", "Si", "Si", "Si", "Si", "Si", "Si", "Si", "Si", "Si", "Si", "Si", "Si", "Si", "Ti", "Ti", "Ti", "Ti", "Ti", "Ti", "Ti", "Ti", "Si", "Si", "Si", "Si", "Si", "Si", "Si", "Si", "Si", "Si", "Si", "Si", "Si", "Si", "Si", "Si", "Ti", "Ti", "Ti", "Ti", "Ti", "Ti", "Ti", "Ti", "Si", "Si", "Si", "Si", "Si", "Si", "Si", "Si", "Si", "Si", "Si", "Si", "Si", "Si", "Si", "Si", "Ti", "Ti", "Ti", "Ti", "Ti", "Ti", "Ti", "Ti"], "cartesian_positions_angstrom": [[-4.424, 4.651, -16.798], [1.0, 4.633, -16.735], [-2.255, 8.971, -16.753], [-0.102, 2.478, -16.742], [-6.598, 5.702, -16.753], [-5.497, 7.856, -16.75], [-4.433, 10.019, -16.733], [-3.319, 6.802, -16.748], [-2.253, 3.588, -16.741], [-0.084, 7.91, -16.732], [-3.357, 12.195, -16.739], [3.123, 8.962, -16.733], [-1.194, 11.145, -16.74], [-1.163, 5.74, -16.728], [0.973, 10.074, -16.719], [2.067, 6.797, -16.689], [-4.928, 6.188, -14.82], [-3.936, 3.161, -14.796], [-0.596, 4.124, -14.791], [-8.233, 5.15, -14.795], [-2.83, 10.546, -14.782], [-1.689, 7.406, -14.78], [-6.017, 9.417, -14.73], [1.496, 8.454, -14.739], [-1.768, 2.061, -13.439], [-7.076, 7.15, -13.344], [-3.81, 8.167, -13.246], [-4.848, 11.632, -13.24], [0.337, 6.251, -13.244], [-0.726, 9.835, -13.193], [-5.752, 4.319, -13.052], [-3.034, 5.123, -13.097], [2.133, 6.422, -11.188], [-2.079, 2.134, -10.864], [-1.933, 10.526, -10.831], [-6.444, 4.344, -10.222], [-2.19, 4.553, -10.166], [-6.416, 8.51, -9.943], [-2.195, 8.286, -9.767], [2.075, 8.557, -9.685], [0.042, 4.382, -8.532], [-4.31, 4.371, -8.557], [-8.538, 4.314, -8.426], [-4.359, 8.668, -8.334], [-0.174, 8.658, -8.19], [-0.002, 10.907, -6.884], [-4.344, 6.448, -6.872], [-4.3, 10.839, -6.856], [0.006, 2.193, -6.945], [-0.004, 6.427, -6.828], [2.162, 6.486, -5.35], [-2.162, 2.162, -5.35], [-2.162, 6.486, -5.35], [-2.162, 10.809, -5.35], [-6.486, 6.486, -5.35], [2.162, 8.647, -3.822], [-2.162, 4.324, -3.822], [-2.162, 8.647, -3.822], [-6.486, 4.324, -3.822], [-6.486, 8.647, -3.822], [-4.324, 8.647, -2.293], [0.0, 0.0, -2.293], [0.0, 4.324, -2.293], [0.0, 8.647, -2.293], [-4.324, 4.324, -2.293], [-4.324, 10.809, -0.764], [0.0, 2.162, -0.764], [0.0, 6.486, -0.764], [0.0, 10.809, -0.764], [-4.324, 6.486, -0.764], [-2.162, 6.486, 0.764], [-2.162, 10.809, 0.764], [-6.486, 6.486, 0.764], [2.162, 6.486, 0.764], [-2.162, 2.162, 0.764], [-2.162, 8.647, 2.293], [-6.486, 4.324, 2.293], [-6.486, 8.647, 2.293], [2.162, 8.647, 2.293], [-2.162, 4.324, 2.293], [0.0, 4.324, 3.822], [0.0, 8.647, 3.822], [-4.324, 4.324, 3.822], [-4.324, 8.647, 3.822], [-8.647, 4.324, 3.822], [0.0, 6.486, 5.35], [0.0, 10.809, 5.35], [-4.324, 6.486, 5.35], [-4.324, 10.809, 5.35], [0.0, 2.162, 5.35], [-6.451, 6.477, 6.872], [2.171, 6.35, 6.876], [-2.172, 2.23, 6.876], [-2.195, 6.452, 6.874], [-2.161, 10.794, 6.864], [2.164, 8.61, 8.216], [-2.091, 8.618, 8.375], [-6.553, 4.311, 8.4], [-6.384, 8.544, 8.512], [-2.258, 4.353, 8.512], [0.151, 8.374, 9.847], [-0.149, 0.141, 9.858], [-0.001, 4.236, 9.966], [-4.138, 8.923, 10.02], [-4.503, 3.834, 9.948], [0.74, 6.304, 11.389], [-0.754, 2.172, 11.4], [-4.137, 11.147, 11.508], [-0.213, 10.33, 11.507], [-2.819, 7.163, 11.946], [-5.972, 5.638, 12.322], [2.649, 6.759, 13.677], [-2.724, 1.581, 13.68], [-1.658, 9.074, 13.806], [-0.609, 5.908, 13.78], [-2.746, 12.215, 13.853], [0.567, 2.424, 13.824], [-4.889, 7.818, 13.836], [-3.815, 4.821, 13.868], [0.581, 8.029, 14.296], [-1.608, 3.704, 14.257], [1.564, 4.616, 14.338], [-3.864, 10.016, 14.364], [3.695, 8.962, 14.351], [-4.872, 2.628, 14.438], [-2.716, 6.914, 14.666], [-6.441, 7.176, 15.763], [-5.509, 4.408, 15.763], [1.049, 6.32, 15.879], [-1.16, 2.03, 15.887], [-4.402, 11.667, 15.956], [-0.02, 9.582, 15.95], [-3.26, 8.561, 16.138], [-2.116, 5.197, 16.061], [2.121, 8.485, 16.639], [0.034, 4.121, 16.652], [-5.479, 9.502, 16.65], [-2.167, 10.721, 16.662], [-3.31, 3.116, 16.657], [-7.667, 5.213, 16.688], [-1.08, 7.418, 16.698], [-4.294, 6.338, 16.73], [-0.549, 5.769, 18.671], [0.511, 2.521, 18.672], [-4.89, 7.936, 18.69], [-3.808, 4.706, 18.689], [-2.742, 1.469, 18.658], [2.664, 6.844, 18.657], [-7.066, 3.631, 18.678], [-1.642, 9.047, 18.678], [0.514, 7.943, 18.688], [1.597, 4.675, 18.681], [-3.815, 10.11, 18.677], [-2.706, 6.867, 18.715], [-1.645, 3.615, 18.673], [-0.592, 0.368, 18.682], [-5.973, 5.78, 18.681], [-4.899, 2.562, 18.683], [1.055, 6.315, 20.703], [-6.51, 7.398, 20.715], [-3.269, 8.489, 20.705], [-2.182, 5.233, 20.707], [-1.114, 1.996, 20.705], [-4.358, 11.72, 20.701], [-5.432, 4.159, 20.717], [-0.031, 9.567, 20.703], [-1.108, 7.4, 21.383], [-0.025, 4.154, 21.377], [-5.432, 9.562, 21.381], [-4.346, 6.32, 21.384], [-3.27, 3.075, 21.377], [2.13, 8.481, 21.369], [-7.597, 5.236, 21.376], [-2.193, 10.646, 21.385], [-0.573, 5.772, 22.981], [0.523, 2.539, 22.98], [-4.891, 7.944, 22.986], [-3.81, 4.691, 22.982], [-2.731, 1.448, 22.977], [2.672, 6.867, 22.978], [-7.048, 3.621, 22.986], [-1.661, 9.017, 22.985], [-2.74, 6.85, 23.649], [-1.648, 3.606, 23.632], [1.599, 4.708, 23.639], [-5.96, 5.783, 23.653], [-4.89, 2.527, 23.633], [0.501, 7.935, 23.622], [-0.559, 0.38, 23.623], [-3.82, 10.109, 23.643]]}}, {"contact_face": "(110)", "contact_strains_percent": [-2.1, -4.1], "area_angstrom2": 93.5, "formula": "Si49Te47Ti31Zn39", "electron_barrier_eV": 1.23, "hole_barrier_eV": 0.73, "interface_energy_J_per_m2": 0.95, "rough_electron_barriers_at_the_semiconductors_upper_and_lower_faces_from_the_field_in_its_middle_eV": [1.62, 0.83], "k_mesh": [4, 4, 1], "largest_force_eV_per_angstrom": 0.064, "relaxation_settled": true, "thickest_mixed_layer_angstrom": 0.0, "contact_atoms": 80, "contact_atoms_over_3.6_angstrom_from_the_semiconductors": 55, "structure_from_the_learned_potential": {"lattice_angstrom": [[4.324, 8.647, 0.0], [-8.647, 4.324, 0.0], [-1.11, -1.611, 39.088]], "species": ["Si", "Si", "Si", "Si", "Si", "Si", "Si", "Si", "Si", "Si", "Si", "Si", "Si", "Si", "Si", "Si", "Ti", "Ti", "Ti", "Ti", "Ti", "Ti", "Ti", "Ti", "Si", "Te", "Te", "Te", "Te", "Te", "Te", "Zn", "Zn", "Zn", "Zn", "Zn", "Te", "Te", "Te", "Te", "Te", "Zn", "Zn", "Zn", "Zn", "Zn", "Te", "Te", "Te", "Te", "Te", "Zn", "Zn", "Zn", "Zn", "Zn", "Te", "Te", "Te", "Te", "Te", "Zn", "Zn", "Zn", "Zn", "Zn", "Te", "Te", "Te", "Te", "Te", "Zn", "Zn", "Zn", "Zn", "Zn", "Te", "Te", "Te", "Te", "Te", "Zn", "Zn", "Zn", "Zn", "Zn", "Te", "Te", "Te", "Te", "Te", "Zn", "Zn", "Zn", "Zn", "Zn", "Te", "Te", "Te", "Te", "Te", "Zn", "Zn", "Zn", "Zn", "Te", "Te", "Te", "Te", "Te", "Te", "Ti", "Ti", "Ti", "Ti", "Ti", "Ti", "Ti", "Si", "Si", "Si", "Si", "Si", "Si", "Si", "Si", "Si", "Si", "Si", "Si", "Si", "Si", "Si", "Si", "Ti", "Ti", "Ti", "Ti", "Ti", "Ti", "Ti", "Ti", "Si", "Si", "Si", "Si", "Si", "Si", "Si", "Si", "Si", "Si", "Si", "Si", "Si", "Si", "Si", "Si", "Ti", "Ti", "Ti", "Ti", "Ti", "Ti", "Ti", "Ti"], "cartesian_positions_angstrom": [[0.41, 4.344, -17.695], [-1.756, 10.802, -17.675], [-5.014, 9.741, -17.65], [-2.808, 3.261, -17.632], [-0.465, 1.463, -17.028], [0.655, 9.003, -17.013], [-5.836, 6.923, -17.004], [-2.592, 7.957, -16.962], [-6.977, 4.898, -16.635], [-3.728, 5.933, -16.586], [2.763, 8.038, -16.591], [-0.467, 6.961, -16.544], [1.865, 5.256, -16.006], [-1.304, 4.243, -15.977], [-4.622, 3.104, -15.961], [-3.471, 10.686, -15.947], [0.842, 2.965, -15.528], [-1.237, 9.45, -15.46], [-2.392, 1.856, -15.436], [-4.552, 8.415, -15.41], [-4.23, 12.899, -14.841], [-5.343, 5.322, -14.785], [-2.105, 6.403, -14.733], [1.218, 7.368, -14.734], [-2.062, 11.652, -14.231], [-3.136, 4.026, -13.758], [-5.076, 10.74, -13.364], [0.479, 9.424, -13.205], [0.147, 1.928, -12.997], [-4.324, 7.171, -12.928], [-0.108, 5.744, -12.851], [-2.121, 10.814, -11.944], [-2.079, 2.183, -11.485], [-2.113, 6.579, -11.385], [-6.44, 6.473, -11.331], [1.95, 6.484, -11.286], [-2.143, 8.818, -10.048], [-6.443, 4.211, -10.043], [-2.22, 4.331, -9.926], [2.186, 8.672, -9.884], [-6.503, 8.625, -9.838], [-8.569, 4.3, -8.424], [-4.27, 8.668, -8.412], [-0.022, 8.696, -8.414], [-4.372, 4.304, -8.39], [-0.055, 4.316, -8.359], [-0.004, 10.817, -6.868], [-4.316, 6.49, -6.91], [-4.311, 10.811, -6.886], [0.002, 2.137, -6.894], [-0.015, 6.514, -6.906], [2.162, 6.486, -5.35], [-2.162, 2.162, -5.35], [-2.162, 6.486, -5.35], [-2.162, 10.809, -5.35], [-6.486, 6.486, -5.35], [2.162, 8.647, -3.822], [-2.162, 4.324, -3.822], [-2.162, 8.647, -3.822], [-6.486, 4.324, -3.822], [-6.486, 8.647, -3.822], [-4.324, 8.647, -2.293], [0.0, 0.0, -2.293], [0.0, 4.324, -2.293], [0.0, 8.647, -2.293], [-4.324, 4.324, -2.293], [-4.324, 10.809, -0.764], [0.0, 2.162, -0.764], [0.0, 6.486, -0.764], [0.0, 10.809, -0.764], [-4.324, 6.486, -0.764], [-2.162, 6.486, 0.764], [-2.162, 10.809, 0.764], [-6.486, 6.486, 0.764], [2.162, 6.486, 0.764], [-2.162, 2.162, 0.764], [-2.162, 8.647, 2.293], [-6.486, 4.324, 2.293], [-6.486, 8.647, 2.293], [2.162, 8.647, 2.293], [-2.162, 4.324, 2.293], [0.0, 4.324, 3.822], [0.0, 8.647, 3.822], [-4.324, 4.324, 3.822], [-4.324, 8.647, 3.822], [-8.647, 4.324, 3.822], [0.0, 6.486, 5.35], [0.0, 10.809, 5.35], [-4.324, 6.486, 5.35], [-4.324, 10.809, 5.35], [0.0, 2.162, 5.35], [-6.481, 6.335, 6.907], [2.172, 6.568, 6.939], [-2.157, 2.011, 6.84], [-2.17, 6.534, 6.829], [-2.168, 10.935, 6.889], [-2.188, 4.292, 8.236], [-2.249, 8.697, 8.371], [2.339, 8.68, 8.512], [-6.628, 4.299, 8.56], [-6.434, 8.569, 8.393], [0.03, 8.814, 9.601], [-0.032, 4.612, 9.629], [-4.344, 4.278, 9.741], [-4.342, 8.551, 10.008], [0.078, 6.72, 11.202], [-3.767, 6.206, 11.47], [-0.025, 10.747, 11.65], [-0.868, 3.203, 11.804], [-4.412, 10.429, 11.798], [-7.255, 5.165, 12.437], [-1.583, 5.492, 13.146], [-4.796, 4.327, 13.275], [1.777, 6.377, 13.281], [-2.383, 2.277, 13.921], [-1.304, 9.891, 13.971], [0.864, 3.332, 13.966], [-4.523, 8.823, 14.003], [0.974, 8.553, 14.411], [-2.305, 7.567, 14.476], [-0.204, 0.928, 14.479], [-5.518, 6.489, 14.498], [-6.498, 3.593, 14.972], [3.408, 7.004, 15.006], [0.053, 5.87, 15.02], [-3.147, 4.788, 15.028], [-4.32, 2.761, 15.493], [2.179, 4.943, 15.489], [-1.055, 3.788, 15.485], [-3.212, 10.237, 15.572], [-0.797, 8.482, 16.132], [-7.31, 6.313, 16.132], [-4.046, 7.408, 16.174], [2.358, 9.543, 16.178], [-5.094, 5.047, 16.681], [-3.993, 12.63, 16.729], [-1.834, 6.152, 16.719], [1.41, 7.21, 16.724], [-1.547, 10.686, 17.414], [-4.8, 9.61, 17.422], [-2.637, 3.125, 17.39], [0.598, 4.198, 17.39], [0.656, 9.442, 17.946], [-2.566, 8.361, 17.951], [-0.422, 1.874, 17.916], [-5.827, 7.276, 17.923], [-0.195, 6.61, 18.585], [-3.449, 5.533, 18.576], [3.049, 7.679, 18.592], [-6.67, 4.449, 18.587], [1.918, 5.66, 18.999], [-1.332, 4.593, 18.992], [-3.477, 11.075, 19.014], [-4.56, 3.502, 19.003], [1.07, 2.84, 19.641], [-2.186, 1.762, 19.647], [-4.347, 8.242, 19.658], [-1.097, 9.33, 19.674], [-5.359, 5.92, 20.204], [0.039, 0.511, 20.181], [-2.127, 6.987, 20.195], [1.111, 8.078, 20.186], [-1.828, 11.539, 20.892], [-5.079, 10.457, 20.877], [-2.928, 3.979, 20.873], [0.318, 5.054, 20.855]]}, "structure_relaxed_in_r2scan": {"lattice_angstrom": [[4.324, 8.647, 0.0], [-8.647, 4.324, 0.0], [-1.118, -1.602, 39.125]], "species": ["Si", "Si", "Si", "Si", "Si", "Si", "Si", "Si", "Si", "Si", "Si", "Si", "Si", "Si", "Si", "Si", "Ti", "Ti", "Ti", "Ti", "Ti", "Ti", "Ti", "Ti", "Si", "Te", "Te", "Te", "Te", "Te", "Te", "Zn", "Zn", "Zn", "Zn", "Zn", "Te", "Te", "Te", "Te", "Te", "Zn", "Zn", "Zn", "Zn", "Zn", "Te", "Te", "Te", "Te", "Te", "Zn", "Zn", "Zn", "Zn", "Zn", "Te", "Te", "Te", "Te", "Te", "Zn", "Zn", "Zn", "Zn", "Zn", "Te", "Te", "Te", "Te", "Te", "Zn", "Zn", "Zn", "Zn", "Zn", "Te", "Te", "Te", "Te", "Te", "Zn", "Zn", "Zn", "Zn", "Zn", "Te", "Te", "Te", "Te", "Te", "Zn", "Zn", "Zn", "Zn", "Zn", "Te", "Te", "Te", "Te", "Te", "Zn", "Zn", "Zn", "Zn", "Te", "Te", "Te", "Te", "Te", "Te", "Ti", "Ti", "Ti", "Ti", "Ti", "Ti", "Ti", "Si", "Si", "Si", "Si", "Si", "Si", "Si", "Si", "Si", "Si", "Si", "Si", "Si", "Si", "Si", "Si", "Ti", "Ti", "Ti", "Ti", "Ti", "Ti", "Ti", "Ti", "Si", "Si", "Si", "Si", "Si", "Si", "Si", "Si", "Si", "Si", "Si", "Si", "Si", "Si", "Si", "Si", "Ti", "Ti", "Ti", "Ti", "Ti", "Ti", "Ti", "Ti"], "cartesian_positions_angstrom": [[0.41, 4.335, -17.704], [-1.731, 10.798, -17.676], [-5.0, 9.745, -17.66], [-2.797, 3.252, -17.633], [-0.462, 1.473, -17.023], [0.68, 8.98, -16.989], [-5.836, 6.944, -16.994], [-2.571, 7.966, -16.962], [-6.969, 4.92, -16.642], [-3.728, 5.958, -16.603], [2.794, 8.016, -16.583], [-0.453, 6.949, -16.539], [1.866, 5.262, -16.008], [-1.301, 4.261, -15.952], [-4.605, 3.124, -15.955], [-3.472, 10.697, -15.957], [0.837, 2.987, -15.518], [-1.243, 9.456, -15.446], [-2.383, 1.866, -15.409], [-4.532, 8.429, -15.402], [-4.215, 12.908, -14.857], [-5.341, 5.349, -14.802], [-2.081, 6.406, -14.742], [1.238, 7.39, -14.746], [-2.049, 11.667, -14.237], [-3.151, 4.039, -13.746], [-5.017, 10.752, -13.289], [0.503, 9.417, -13.189], [0.148, 1.941, -13.014], [-4.338, 7.171, -12.919], [-0.089, 5.758, -12.828], [-2.242, 10.809, -11.958], [-2.076, 2.148, -11.478], [-2.107, 6.573, -11.407], [-6.43, 6.462, -11.332], [1.979, 6.489, -11.27], [-2.151, 8.807, -10.054], [-6.456, 4.193, -10.057], [-2.225, 4.32, -9.938], [2.187, 8.669, -9.854], [-6.518, 8.611, -9.825], [-8.568, 4.29, -8.416], [-4.272, 8.655, -8.422], [-0.034, 8.699, -8.418], [-4.37, 4.291, -8.406], [-0.07, 4.311, -8.361], [-0.009, 10.816, -6.86], [-4.318, 6.478, -6.911], [-4.311, 10.797, -6.88], [0.001, 2.13, -6.884], [-0.02, 6.513, -6.903], [2.162, 6.486, -5.35], [-2.162, 2.162, -5.35], [-2.162, 6.486, -5.35], [-2.162, 10.809, -5.35], [-6.486, 6.486, -5.35], [2.162, 8.647, -3.822], [-2.162, 4.324, -3.822], [-2.162, 8.647, -3.822], [-6.486, 4.324, -3.822], [-6.486, 8.647, -3.822], [-4.324, 8.647, -2.293], [0.0, 0.0, -2.293], [0.0, 4.324, -2.293], [0.0, 8.647, -2.293], [-4.324, 4.324, -2.293], [-4.324, 10.809, -0.764], [0.0, 2.162, -0.764], [0.0, 6.486, -0.764], [0.0, 10.809, -0.764], [-4.324, 6.486, -0.764], [-2.162, 6.486, 0.764], [-2.162, 10.809, 0.764], [-6.486, 6.486, 0.764], [2.162, 6.486, 0.764], [-2.162, 2.162, 0.764], [-2.162, 8.647, 2.293], [-6.486, 4.324, 2.293], [-6.486, 8.647, 2.293], [2.162, 8.647, 2.293], [-2.162, 4.324, 2.293], [0.0, 4.324, 3.822], [0.0, 8.647, 3.822], [-4.324, 4.324, 3.822], [-4.324, 8.647, 3.822], [-8.647, 4.324, 3.822], [0.0, 6.486, 5.35], [0.0, 10.809, 5.35], [-4.324, 6.486, 5.35], [-4.324, 10.809, 5.35], [0.0, 2.162, 5.35], [-6.481, 6.319, 6.903], [2.169, 6.572, 6.943], [-2.158, 1.987, 6.837], [-2.168, 6.525, 6.838], [-2.165, 10.927, 6.893], [-2.175, 4.266, 8.21], [-2.24, 8.692, 8.372], [2.353, 8.675, 8.517], [-6.635, 4.291, 8.553], [-6.427, 8.551, 8.367], [0.04, 8.791, 9.614], [-0.016, 4.61, 9.605], [-4.338, 4.335, 9.697], [-4.345, 8.486, 10.003], [0.083, 6.684, 11.185], [-3.754, 6.182, 11.45], [-0.084, 10.744, 11.65], [-0.902, 3.181, 11.806], [-4.495, 10.368, 11.776], [-7.262, 5.172, 12.441], [-1.539, 5.468, 13.182], [-4.792, 4.333, 13.276], [1.74, 6.346, 13.299], [-2.395, 2.269, 13.906], [-1.302, 9.883, 13.99], [0.881, 3.338, 13.952], [-4.502, 8.847, 14.006], [0.988, 8.534, 14.414], [-2.304, 7.554, 14.484], [-0.216, 0.939, 14.481], [-5.487, 6.495, 14.468], [-6.478, 3.614, 14.994], [3.398, 7.007, 15.001], [0.054, 5.879, 15.044], [-3.151, 4.795, 15.029], [-4.312, 2.767, 15.494], [2.183, 4.941, 15.499], [-1.06, 3.813, 15.471], [-3.213, 10.276, 15.56], [-0.794, 8.49, 16.146], [-7.309, 6.331, 16.12], [-4.045, 7.42, 16.176], [2.367, 9.558, 16.188], [-5.082, 5.054, 16.703], [-3.995, 12.648, 16.746], [-1.828, 6.147, 16.74], [1.422, 7.217, 16.739], [-1.545, 10.698, 17.433], [-4.797, 9.622, 17.435], [-2.642, 3.146, 17.385], [0.61, 4.228, 17.386], [0.662, 9.437, 17.953], [-2.555, 8.356, 17.96], [-0.413, 1.883, 17.912], [-5.826, 7.287, 17.927], [-0.188, 6.62, 18.606], [-3.445, 5.548, 18.598], [3.056, 7.698, 18.611], [-6.665, 4.458, 18.604], [1.922, 5.682, 19.023], [-1.329, 4.608, 19.004], [-3.476, 11.093, 19.026], [-4.558, 3.527, 19.02], [1.067, 2.868, 19.653], [-2.187, 1.781, 19.664], [-4.344, 8.258, 19.68], [-1.094, 9.338, 19.699], [-5.362, 5.926, 20.233], [0.041, 0.534, 20.211], [-2.118, 6.993, 20.232], [1.118, 8.087, 20.223], [-1.829, 11.559, 20.906], [-5.068, 10.482, 20.895], [-2.929, 4.003, 20.895], [0.318, 5.081, 20.87]]}}], "notes_on_the_results": {"notes": ["in cells 1 and 2 the two interfaces together are rich in the semiconductor's anions, as the search could choose among a face's endings and add atoms; a real contact with fewer to draw on could have another barrier", "the search could add or remove atoms at the chemical potentials given, as if from a reservoir, and the interface energy includes what that gained; had the two crystals been their only source, with pure elements left over, the same cells would give 1.78 J/m², or less if those elements reacted in turn", "the calculated gap is 0.2 to 0.4 eV narrower than the measured one"]}, "run_times": ["structure search with the learned potential PET-MAD, 2 runs (166 to 190 atoms): 1,314 to 1,335 s each on 16 vCPUs (AMD EPYC).", "r²SCAN relaxation in our DFT code, 2 runs (166 to 190 atoms): 272 to 782 s each on 16 vCPUs (AMD EPYC).", "r²SCAN single point in our DFT code (190 atoms): 803 s on 60 vCPUs (Intel Xeon).", "r²SCAN single point in our DFT code (166 atoms): 312 s on 60 vCPUs (Intel Xeon)."]}